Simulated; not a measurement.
{"formula": "Sc8GeAs5", "space_group": "I-4", "property": "plasma frequency and Fermi velocity", "method": {"name": "r²SCAN", "program": "The DFT code and BoltzTraP2 26.3.1", "known_error": "In our tests on 28 metals, its plasma frequencies missed the measured ones by 13% in the median and were mostly too high, most of all in the magnets Fe and FeSn, at 1.7 and 2.6 times the measured."}, "notes": ["BoltzTraP2 interpolated the bands from 105 irreducible k-points. The sums over the Fermi surface are at 300 K, without spin–orbit coupling. The plasma frequency is Drude's, unscreened. All electrons are taken to have one mean free path λ, which isn't calculated. Correlations that make electrons heavier are left out.", "These are the figures of the magnetic order that is given, and can change much with that order."], "caution": "The crystal's structure or ground state is in some doubt; see the notes after the results.", "structure": {"cell": {"a": 8.192, "c": 8.198}, "sites": [["Sc", "8g", 0.0687, 0.1799, 0.3043], ["Sc", "8g", 0.07, 0.3185, 0.9441], ["Ge", "2a", 0, 0, 0], ["As", "2c", 0, 0.5, 0.25], ["As", "8g", 0.124, 0.2503, 0.6242]], "relaxed_in": "r²SCAN", "starting_structure": "a calculated one from the Alexandria database"}, "values": {"plasma_frequency_eV": 1.7, "rms_fermi_velocity_1e5_m_per_s": 1.84, "resistivity_times_mean_free_path_1e-16_ohm_m2": 35.3, "lowest_plasma_frequency_eV": 1.69, "highest_plasma_frequency_eV": 1.73, "resistivity_times_mean_free_path_along_best_axis_1e-16_ohm_m2": 34.9, "resistivity_times_mean_free_path_along_worst_axis_1e-16_ohm_m2": 35.5, "spin_polarisation_of_current_percent": 84}, "ground_state": {"method": "r²SCAN", "program": "dft", "energy_above_hull_meV_per_atom": 52, "magnetic_order": "ferromagnetic"}, "notes_on_the_results": {"notes": ["The plasma frequency is 1.69 eV in the ab plane and 1.73 along c, with a root mean square of 1.70.", "The resistivity times λ is 35.5 × 10⁻¹⁶ Ω m² in the ab plane and 34.9 along c, with a harmonic mean of 35.3.", "The mean plasma frequency is 1.63 eV for the majority spin and 0.48 eV for the minority spin, which add in squares. In these sums the two spins have 0.48 and 0.16 states per eV and atom, with root-mean-square velocities of 2.04 and 1.04 × 10⁵ m/s. With one relaxation time, the current's spin polarisation is 84%, in favour of the majority spin.", "The remaining notes are on the crystal's structure and ground state.", "DFT often gives a metal weak moments that the real one lacks, so this one's may not be real."]}, "run_times": {"this_property": ["r²SCAN single point with band energies, 3 runs (14 atoms, 7×7×7 k-mesh, spin-polarised): from 64 s (bands at 42 k-points) to 2.0 min (bands at 320 k-points) on 16 vCPUs (Intel Xeon), summing to 4.4 min.", "BoltzTraP2, band interpolation and Boltzmann transport, 2 runs (14 atoms, 14 bands): 5 s (42 irreducible k-points) and 5 s (105 irreducible k-points) on 4 vCPUs (AMD EPYC).", "Together these used 71 vCPU-minutes."]}}